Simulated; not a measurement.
{"title": "A matched pair for the selective deposition of HfO₂: Hf(NMe₂)₄, with no inhibitor, on W(110) and on H-terminated Si₃N₄", "precursor": "Hf(NMe₂)₄ [tetrakis(dimethylamido)hafnium]", "series": ["Selective deposition: Hf(NMe₂)₄ [tetrakis(dimethylamido)hafnium], with no inhibitor, on two surfaces. The first is bare W(110), and the second is each member in turn"], "method": "Plane-wave PAW DFT, on periodic slabs. Learned potentials quenched any glass and proposed the poses and paths, and r²SCAN+rVV10 refined the lowest, so it gives the structures, bond lengths and charges. The other functionals' energies are single points on those structures, with hybrids only where the slab has a gap. A lower pose or path may exist, and only a few sorts of first reaction were searched.", "known_errors": "Such calculations failed our test of whether they predict a measured selectivity. A kinetic rule, which we fixed beforehand, turned their energies into a call of growth on one surface, on the other, or with no selectivity. It was right for 22 of 50 published cases (44%), where always saying “no selectivity” is right for 25. Of the 25 selective cases it got 6 and had 3 backwards, and it called 9 of the other 25 selective. Where all the functionals agreed it was right for 19 of 38. On 24 further cases it got 11, as does that same guess. This tests the slabs, the energies and that rule together, and says nothing of any one energy's accuracy. The simpler comparisons of rates that are given here weren't tested themselves, and neither they nor the methods' agreement should be read as a forecast of whether or where a film grows. Each surface is one small, ideal patch, which is taken to stay as it is. A rate is that of the most reactive site that was found, however scarce, so a face with few such sites can seem as reactive as one with many. Steps, grain boundaries, dirt, later reactions, the precursor's decomposition in the gas and the growth of nuclei are left out, so a ratio of first steps' rates isn't a film's selectivity. This method's transition states missed our check against measurements: r²SCAN+rVV10 put 18 of 19, mostly of small molecules on silicon and metals, lower against the gas than experiments do, and was off by 0.38 eV on average (76% of their mean size, or 3.7 decades in a rate at 250 °C), and rev-vdW-DF2 by 0.30 eV (59%). A second check judged r²SCAN+rVV10's mean errors by pass marks that we fixed beforehand. Its measurements are mostly of small molecules, and its desorptions mostly of weakly bound ones, near 200 K. The 55 free-energy barriers to desorption from metals were 22% off, mostly too high, which passes, but is no better than guessing one value for all (rev-vdW-DF2 was 30% off, mostly too low, and misses). Without Au and Ag r²SCAN+rVV10's error is 32%, which would miss. The 31 on bare oxides and graphite were 18% off, which passes (rev-vdW-DF2 was 29% off, and misses). The 20 prefactors of desorption were 1.5 decades off, mostly too high, which only just passes, but is no better than guessing one value for all. The 16 free-energy barriers to a first reaction on metals were 26% off, mostly too low, which misses (rev-vdW-DF2 was 26% off, mostly too low, and misses). The 14 free-energy barriers to a layer's decomposition on metals were 51% off, mostly too high, which misses, and is no better than guessing one value for all (rev-vdW-DF2 was 50% off, and misses). The worst was four times too high, in a perfect layer that left its fragments no free site, and 3 more layers gave no value. The 10 chances that a precursor reacts at a collision were 4.2 decades off, too high in 8, which misses, and is no better than guessing one value for all (rev-vdW-DF2 was 4.0 decades off, too high in 8, and misses). About half of those references are our estimates from the dose that saturates a face, whereas the calculation is for its best site. The 12 chances that H₂ or CH₄ reacts at a collision with a metal were 1.6 decades off, too high in 12, which passes (rev-vdW-DF2 was 1.0 decades off, too high in 10, and passes). The 43 full layers' densities were 27% off, which misses. On metals the outcome was right for 42 of 43 molecules that react on heating, and 18 of 27 that leave whole, which misses. Another 5 of its slowest cases hadn't ended. No rate was checked for a precursor of Mo, Ru or Hf, on a native oxide, or for any precursor on a layer.", "definitions": "Energies are electronic ones, in eV, with no zero-point term. A binding energy, a top and a reaction energy count from the surface and the molecule apart, and are negative where they lie lower. A reaction's top is its highest saddle, or what stands in for one, and its products may lie higher still. Its barrier is that top above the whole molecule's bound state, as it's given. No barrier was searched between that state and the gas or a path's start, so the desorption barrier is taken as the binding's size. A reaction's values are those of the site where its path was followed, and its product may lie lower at another. A table of the fastest reaction's rates takes each method's own fastest at each temperature. A star marks what is bound to the surface, and ·H a molecule or ligand that has taken up a hydrogen.", "rates": {"about": "Rates are by transition-state theory, from each named method's energies on r²SCAN+rVV10's structures, with a value for each temperature. The spread is the range of the methods' logarithms. rev-vdW-DF2 and optB88-vdW are close kin, so their agreement shows little. Gases are ideal, with their translation, rigid rotation, symmetry number and spin. Calculated vibrations are r²SCAN+rVV10's harmonic ones, of the whole molecule and of the surface's light atoms that it engages. A small imaginary one counts as real, and any under 50 cm⁻¹ is raised to that. Estimated vibrations come from a rule of ours, which turns a gas's rigid motions into soft vibrations and is fitted to calculated ones, so their prefactors are only typical ones. On 919 calculated states, most of them outside that fit, it misses the free energy's thermal part by 12% on average (about 13-fold in a rate at 280 °C), and by far more with bulky ligands, so it's shifted to match a like calculated state where there is one. Every site is taken to cover 0.2 nm², to match the calculated one, to ignore its neighbours and to trap each molecule that strikes it while it's empty. Desorption follows from that by detailed balance. “At once” marks a constant over kT/h, about 10¹³ s⁻¹, where this theory fails and no spread is given. A reaction's rate is how fast an unreacted site is converted for good, if that were its only reaction. A product can fall back until its by-product leaves, or until a further step uses it up, which is assumed to take a second. Only the time that a site spends unreacted is counted, so a rate can exceed that step's. An H atom that splits off an arriving molecule on a metal is assumed not to return. The rate includes the wait for a molecule, so it can't exceed the collisions, and methods that all reach that limit may still differ on the barrier. Tunnelling, other conformers and a weakly bound molecule's free gliding are left out, so the spread isn't the whole error. These are single steps on an ideal face, and not rates of growth.", "celsius": [150, 250, 350], "pressures_Pa": {"precursor": 10}}, "surfaces": {"W(110)": {"is": "bare W(110)", "work_function_eV": {"r²SCAN+rVV10": 4.99}}, "H-terminated Si₃N₄": {"is": "β-Si₃N₄(0001) with 6.0 Si–H and 6.0 NH per nm²", "note": "The crystal's own narrow channels run straight through the slab, to its held back.", "slab's_band_edges_from_the_vacuum_eV": {"r²SCAN+rVV10": {"highest_filled": -5.17, "lowest_empty": -0.59}, "HSE06-D3(BJ)": {"highest_filled": -5.73, "lowest_empty": -0.74}}}}, "precursor_on_the_clean_surfaces": {"W(110)": {"cell": "1.13 nm², 64 atoms before the gas, 3×3 k-points and 510 eV", "whole_molecule": {"held_by": "3 bonds between its Hf and the face's W and 3 bonds between its N and the face's W", "shortest_distances_Å": {"its Hf to the face's W": 2.97, "its N to the face's W": 2.3}, "its_most_stretched_bond": "Hf–N, by 7%", "bader_charge_of_the_bound_molecule_e": -0.37, "binding_energy_eV": {"r²SCAN+rVV10": -4.02, "rev-vdW-DF2": -3.41, "optB88-vdW": -3.36, "spread": "0.66 eV (16%)"}, "vibrations": "calculated", "desorption": {"log10_prefactor_per_second_at_250_C": 23.8, "log10_rate_constant_per_second": {"r²SCAN+rVV10": [-23.7, -14.6, -8.5], "rev-vdW-DF2": [-16.6, -8.8, -3.6], "optB88-vdW": [-15.9, -8.3, -3.2], "spread": [7.8, 6.3, 5.3]}}}, "fastest_reaction_by_r²SCAN+rVV10_at_250_C": {"equation": "Hf(NMe₂)₄ → C₈H₂₃HfN₄* + H*, by C–H scission", "sort": "scission of one of its C–H bonds", "lengths_at_its_top_Å": {"C–H, parting": 1.48}, "bader_charge_of_the_gas's_atoms_at_its_end_e": -1.24, "barrier_eV": {"r²SCAN+rVV10": 0.4, "rev-vdW-DF2": 0.37, "optB88-vdW": 0.44, "spread": "0.07 eV (18%)"}, "top_eV": {"r²SCAN+rVV10": -3.62, "rev-vdW-DF2": -3.04, "optB88-vdW": -2.92, "spread": "0.70 eV (19%)"}, "reaction_energy_eV": {"r²SCAN+rVV10": -4.89, "rev-vdW-DF2": -4.13, "optB88-vdW": -3.96, "spread": "0.93 eV (19%)"}, "vibrations": "calculated", "log10_prefactor_per_second_at_250_C": 13.2}, "log10_rate_of_the_fastest_reaction_per_site_per_second": {"r²SCAN+rVV10": [4.1, 4.1, 4.0], "rev-vdW-DF2": [4.1, 4.1, 4.0], "optB88-vdW": [4.1, 4.1, 4.0], "spread": [0.0, 0.0, 0.0]}, "other_reactions": [{"equation": "Hf(NMe₂)₄ → Hf(NMe₂)₃* + NMe₂*", "doubts": ["Some of these results are doubtful; see the notes after them."], "r²SCAN+rVV10": {"top_eV": -3.58, "reaction_energy_eV": -4.24}, "notes_on_the_results": {"doubts": ["At 250 °C its product mostly falls back.", "One of its bonds parts where no saddle was located, so its saddle is that of another stage."]}}]}, "H-terminated Si₃N₄": {"cell": "1.50 nm², 141 atoms before the gas, 1×1 k-points and 510 eV", "whole_molecule": {"held_by": "no bond or hydrogen bond, going by distances", "shortest_distances_Å": {"its Hf to the face's N": 3.13}, "bader_charge_of_the_bound_molecule_e": 0.01, "binding_energy_eV": {"r²SCAN+rVV10": -0.84, "rev-vdW-DF2": -0.65, "optB88-vdW": -0.96, "HSE06-D3(BJ)": -0.99, "ωB97M-V": -1.02, "spread": "0.37 eV (44%)"}, "vibrations": "calculated", "desorption": {"log10_rate_constant_per_second": {"r²SCAN+rVV10": [12.2, "at once", "at once"], "rev-vdW-DF2": ["at once", "at once", "at once"], "optB88-vdW": [10.6, 12.6, "at once"], "HSE06-D3(BJ)": [10.3, 12.4, "at once"], "ωB97M-V": [9.9, 12.0, "at once"]}}}, "fastest_reaction_by_r²SCAN+rVV10_at_250_C": {"equation": "N–H* + Hf(NMe₂)₄ → N–Hf(NMe₂)₃* + HNMe₂", "sort": "exchange of its NMe₂ with the face's N–H", "lengths_at_its_top_Å": {"N–H, parting": 2.48, "H–N, forming": 1.02, "Hf–N, forming": 2.46}, "barrier_eV": {"r²SCAN+rVV10": 0.97, "rev-vdW-DF2": 0.99, "optB88-vdW": 1.04, "HSE06-D3(BJ)": 0.92, "ωB97M-V": 0.9, "spread": "0.14 eV (14%)"}, "top_eV": {"r²SCAN+rVV10": 0.14, "rev-vdW-DF2": 0.34, "optB88-vdW": 0.07, "HSE06-D3(BJ)": -0.07, "ωB97M-V": -0.13, "spread": "0.47 eV (336%)"}, "reaction_energy_with_the_by_product_in_the_gas_eV": {"r²SCAN+rVV10": -0.3, "rev-vdW-DF2": -0.13, "optB88-vdW": -0.32, "HSE06-D3(BJ)": -0.55, "ωB97M-V": -0.45, "spread": "0.42 eV (140%)"}, "the_same_with_the_product_settled_to_a_lower_form_which_the_rates_do_not_use_eV": {"r²SCAN+rVV10": -0.64, "rev-vdW-DF2": -0.47, "optB88-vdW": -0.67, "HSE06-D3(BJ)": -0.86, "ωB97M-V": -0.83, "spread": "0.39 eV (61%)"}, "desorption_barrier_of_the_by_product_eV": "The products lie under 0.1 eV higher apart than where the path ended, which may be a strained state.", "vibrations": "calculated", "log10_prefactor_per_second_at_250_C": 10.0}, "log10_rate_of_the_fastest_reaction_per_site_per_second": {"r²SCAN+rVV10": [-10.7, -10.0, -9.5], "rev-vdW-DF2": [-13.0, -11.9, -11.1], "optB88-vdW": [-9.9, -9.4, -9.0], "HSE06-D3(BJ)": [-8.2, -8.0, -7.8], "ωB97M-V": [-7.5, -7.4, -7.4], "spread": [5.5, 4.5, 3.7]}, "other_reactions": [{"equation": "Si–H* + Hf(NMe₂)₄ → Si–NMe₂* + HfH(NMe₂)₃", "r²SCAN+rVV10": {"top_eV": 0.46, "reaction_energy_with_the_by_product_in_the_gas_eV": 0.26}}]}}, "comparison": {"about": "These are calculated steps on ideal slabs, and no forecast of whether or where a film grows, even where the methods agree. A rule that we built on such steps called 22 of 50 published cases of selective deposition rightly (44%), where always saying “no selectivity” gets 25. What follows comes from the same states as the rates above. The precursor's uptake is how often an empty site gains it for at least a second. Where the bound molecule stays that long, every collision is assumed to count, less any that a calculated saddle before that state turns back. Otherwise it's the collisions times the chance of its likeliest reaction that leaves its central atom there. It has a range where a product can fall back or carry that atom off, or where the whole molecule, if it ignored its neighbours, would fill most sites but leaves within a second, as the further step that uses that state up takes a second or no time. Where r²SCAN+rVV10 has a by-product leave within that second, its calculated exit is the further step, and gives no range.", "log10_of_the_precursor's_uptake_on_W(110)_over_that_on_H-terminated Si₃N₄": {"r²SCAN+rVV10": [14.8, 14.1, 13.5], "rev-vdW-DF2": [17.2, 16.0, 15.2], "optB88-vdW": [14.0, 13.5, 13.0], "spread": [3.2, 2.5, 2.2]}, "at_250_C": "By r²SCAN+rVV10, on W(110) the precursor binds by 4.0 eV and stays, and is assumed to be taken up at every collision, which is an upper limit, as any barrier on its way in is left out. On H-terminated Si₃N₄ the precursor is taken up by reacting (N–H* + Hf(NMe₂)₄ → N–Hf(NMe₂)₃* + HNMe₂), at about 10^-10 s⁻¹. Its calculated uptake is at least tenfold faster on W(110) by all 3 methods."}, "run_times": {"about": "Measured hours of all the calculations that this pair draws on, most of which other records share. A card is a GPU.", "programs": ["dft", "dft", "PET-MAD-S 1.6.0", "simple-dftd3 1.7"], "r²SCAN+rVV10": {"core_hours": 463.99}, "rev-vdW-DF2": {"core_hours": 19.54}, "optB88-vdW": {"core_hours": 21.41}, "HSE06-D3(BJ)": {"core_hours": 24.85}, "ωB97M-V": {"core_hours": 61.32, "card_hours": 0.01}, "searches, and other runs": {"core_hours": 150.84, "card_hours": 0.13}}}